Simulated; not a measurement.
{"formula": "BiSiSe3", "space_group": "R-3", "property": "Seebeck coefficient against doping and temperature", "of": {"carriers": "electrons"}, "method": {"name": "Boltzmann equation at a constant relaxation time, on HSE06's bands with spin–orbit coupling, as our own script fitted them to its levels and r²SCAN's", "program": "The DFT code and BoltzTraP2 26.3.1", "known_error": "In our tests on 16 doped crystals with gaps under 1 eV in r²SCAN, it missed 66 measured coefficients by 20 μV/K in the median, and nine in ten by under 70."}, "notes": ["BoltzTraP2 interpolated the bands from 114 k-points that symmetry leaves distinct, and misses further points near the edges by about 1 meV.", "Each mass is that of one parabolic band with as many electrons and the same conductivity or Seebeck coefficient. Those are of the electrons alone, and count the undoped crystal's own among them.", "The values without an axis are for grains of all orientations side by side.", "While one sign of carrier conducts, the coefficient depends on how the relaxation time changes with energy, and not on its length. The second set of values has scattering in proportion to the density of states, which in doped crystals missed measurements by more, nearly always falling short, and sometimes had the wrong sign.", "Doping only moves the Fermi level in the static crystal's bands, which is crude at 10²¹ per cm³. Phonon drag and polarons are left out, and whether the crystal can be so doped or so heated isn't calculated.", "The remaining notes are on the crystal's structure and ground state.", "The ground state's two gaps alone don't show whether spin–orbit coupling has inverted the bands.", "Without spin–orbit coupling, the gap in r²SCAN+rVV10 of a compound of Pb, Bi or Po can be far wider than the real one, as it is in PbTe and Bi₂Te₃.", "With spin–orbit coupling a gap in r²SCAN+rVV10 is usually too narrow, unless the bands are inverted, so it needn't be nearer the real one than the gap without."], "caution": "Some of these results are doubtful; see the notes after them.", "structure": {"cell": {"a": 6.797, "c": 20.546}, "sites": [["Bi", "6c", 0, 0, 0.1671], ["Si", "6c", 0, 0, 0.4442], ["Se", "18f", 0.0018, 0.3207, 0.5908]], "relaxed_in": "r²SCAN+rVV10", "starting_structure": "a guess, made by putting other elements into another crystal's structure, and relaxing or resizing it with learned potentials"}, "values": {"net_doping_per_cm3": [1e+18, 1e+19, 1e+20, 1e+21], "seebeck_coefficient_microvolt_per_K": {"300 K": [-310, -139, -53, -41], "600 K": [-423, -237, -109, -68], "900 K": [-414, -320, -168, -85]}, "seebeck_coefficient_with_scattering_by_density_of_states_microvolt_per_K": {"300 K": [-245, -80, 5, 17], "600 K": [-339, -152, -12, 35], "900 K": [-365, -214, -49, 39]}, "seebeck_coefficient_by_axis_microvolt_per_K": {"a": {"300 K": [-313, -142, -55, -34], "600 K": [-427, -241, -111, -59], "900 K": [-452, -322, -167, -76]}, "c": {"300 K": [-292, -117, -22, -123], "600 K": [-386, -199, -80, -154], "900 K": [-104, -292, -178, -162]}}, "conductivity_over_relaxation_time_1e18_per_ohm_m_s": {"300 K": [0.12, 1.1, 7.4, 30], "600 K": [0.099, 0.93, 6.5, 28], "900 K": [0.087, 0.7, 5.4, 26]}, "conductivity_over_relaxation_time_by_axis_1e18_per_ohm_m_s": {"a": {"300 K": [0.16, 1.5, 10, 41], "600 K": [0.13, 1.3, 9.2, 39], "900 K": [0.12, 0.96, 7.5, 35]}, "c": {"300 K": [0.044, 0.36, 1.3, 7.7], "600 K": [0.028, 0.25, 1.2, 8.1], "900 K": [0.029, 0.17, 1.1, 8.0]}}, "undoped_seebeck_coefficient_microvolt_per_K": {"600 K": -198, "900 K": -87}, "undoped_seebeck_coefficient_with_scattering_by_density_of_states_microvolt_per_K": {"600 K": -441, "900 K": -258}, "undoped_seebeck_coefficient_by_axis_microvolt_per_K": {"a": {"600 K": -408, "900 K": -243}, "c": {"600 K": 444, "900 K": 397}}, "undoped_conductivity_over_relaxation_time_1e18_per_ohm_m_s": {"600 K": 0.0024, "900 K": 0.046}, "undoped_conductivity_over_relaxation_time_by_axis_1e18_per_ohm_m_s": {"a": {"600 K": 0.0027, "900 K": 0.052}, "c": {"600 K": 0.0018, "900 K": 0.033}}, "undoped_carriers_of_each_sign_per_cm3": {"600 K": 1.6e+16, "900 K": 3.7e+17}, "fermi_level_above_the_conduction_band_bottom_eV": {"300 K": [-0.02, 0.06, 0.22, 0.48], "600 K": [-0.12, 0.01, 0.19, 0.46], "900 K": [-0.25, -0.07, 0.14, 0.42]}, "conductivity_mass_in_electron_masses": {"300 K": [0.23, 0.25, 0.38, 0.94], "600 K": [0.29, 0.3, 0.43, 0.99], "900 K": [0.39, 0.41, 0.53, 1.1]}, "seebeck_mass_in_electron_masses": {"300 K": [0.24, 0.25, 0.38, 1.4], "600 K": [0.29, 0.31, 0.43, 1.2], "900 K": [0.39, 0.4, 0.52, 0.99]}, "highest_power_factor_over_relaxation_time_1e10_W_per_m_K2_s": {"300 K": 5.1, "600 K": 13, "900 K": 19}, "doping_at_that_power_factor_per_cm3": {"300 K": 1e+21, "600 K": 1e+21, "900 K": 7e+20}, "seebeck_coefficient_at_that_power_factor_microvolt_per_K": {"300 K": -41, "600 K": -68, "900 K": -98}, "with_a_coefficient_of_at_least_100_microvolt_per_K": {"highest_power_factor_over_relaxation_time_1e10_W_per_m_K2_s": {"300 K": 2.2, "600 K": 8.0, "900 K": 19}, "doping_at_that_power_factor_per_cm3": {"300 K": 1e+19, "600 K": 1e+20, "900 K": 6e+20}, "seebeck_coefficient_at_that_power_factor_microvolt_per_K": {"300 K": -121, "600 K": -101, "900 K": -100}}, "gap_of_these_bands_eV": 0.72}, "ground_state": {"method": "r²SCAN+rVV10", "program": "dft", "energy_above_hull_meV_per_atom": 0, "magnetic_order": "none"}, "notes_on_the_results": {"notes": ["The bands are r²SCAN's, corrected by a fit to HSE06's own levels at 34 k-points. Near the edges the fit misses a point that is left out of it by about 1 meV, on average.", "The bands have a gap of 0.72 eV, against a gap of 0.53 eV in r²SCAN with spin–orbit coupling. HSE06 was made self-consistent on a thin k-mesh, which can widen a narrow gap by about 0.05 eV.", "Within 0.3 eV of their bottom, the conduction bands have minima at the zone-boundary point k = (0, 0, 1.5) (one valley). Here k is in the reciprocal axes of the conventional cell. Valleys with a barrier of under 15 meV between them count as one.", "The undoped crystal's own electrons and holes change the coefficient by 10 μV/K or more up to 10¹⁸ per cm³ at 900 K, and the second set's often at heavier doping and lower temperature too. Those values hang on the gap, and on giving electrons and holes the same relaxation time.", "The undoped values hang on the gap, and the coefficient above all on the assumption that electrons and holes have the same relaxation time. At 600 K they hold only for a perfect crystal, since a real one's defects can outnumber so few carriers. At 300 K the gap is too wide for the sums to give them.", "The highest power factor is sought among the dopings of 10¹⁷ to 10²¹ per cm³ that give the coefficient the carriers' own sign, and leave the Fermi level within 0.5 eV of the gap. At 300 and 600 K it is still rising at one of those limits. At 300, 600 and 900 K its coefficient is under 100 μV/K in size, so the carriers' own conduction of heat would leave a poor thermoelectric."]}, "run_times": {"this_property": ["r²SCAN single point, 2 runs (10 atoms): 10 s (50 k-points) and 22 s (196 k-points) on 4 vCPUs (Intel Xeon).", "r²SCAN single point with band energies, 2 runs (10 atoms, 50 k-points): 9 s (bands at 3 k-points) and 19 s (bands at 36 k-points) on 4 vCPUs.", "r²SCAN+SOC single point with band energies, 5 runs (10 atoms, 50 k-points): from 7 s (bands at 4 k-points) to 32 s (bands at 79 k-points) on 16 vCPUs (AMD EPYC), summing to 83 s.", "Gaussian-process model of a hybrid's correction to the bands, 3 runs: 1 s each on 4 vCPUs (AMD EPYC), summing to 3 s.", "HSE06+SOC single point with band energies, 2 runs (10 atoms, 16 k-points, light settings): 2.0 min (bands at 12 k-points) and 3.6 min (bands at 18 k-points) on 16 vCPUs (AMD EPYC).", "BoltzTraP2, band interpolation and Boltzmann transport (10 atoms, 4 bands, 114 irreducible k-points): 3 s on 4 vCPUs (AMD EPYC).", "BoltzTraP2, band interpolation and search for valleys (10 atoms, 4 bands, 114 irreducible k-points): 2 s on 4 vCPUs (AMD EPYC).", "Together these used 2.0 vCPU-hours."]}}